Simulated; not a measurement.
{"formula": "Nb3Ir", "space_group": "Pm-3n", "property": "the elastic constants, and the bulk, shear and Young's moduli, in a hybrid", "method": {"name": "small strains in a hybrid, starting from the crystal as relaxed in B3LYP", "program": "dft", "run_in": "B3LYP", "as_run": ["The DFT code strained the relaxed crystal in B3LYP. Its stresses are corrected for a coarse k-mesh by runs of r²SCAN. r²SCAN has next to no gap there, so that correction is rough. With unscreened exchange a metal's shear constants may be further off."], "in_general": "The crystal is strained slightly along each independent direction, in the hybrid that relaxed it and its own magnetic order. Each cell's atoms are relaxed on a coarse k-mesh, and r²SCAN's change of stress on a fine one corrects for that, except in a magnetic or correlated insulator, or where a strain nearly closes r²SCAN's gap. The moduli are Hill's means at 0 K. The DFT code relaxes the crystal and each strained cell's atoms, and gives the stresses. Our own scripts combine them and fit the constants.", "caveats": ["Those differ slightly, which adds to the error of any difference between the runs, and can by itself fail a check."]}, "caution": "Some of these results are doubtful; see the notes after them.", "values": {"bulk_modulus_in_GPa": 226, "shear_modulus_in_GPa": 111, "Young's_modulus_in_GPa": 286}, "structure": {"cell": {"a": 5.19}, "sites": [["Nb", "6c", 0.25, 0, 0.5], ["Ir", "2a", 0, 0, 0]], "relaxed_in": "B3LYP", "starting_structure": "a measured one from the Crystallography Open Database"}, "notes_on_the_results": {"notes": ["The DFT code strained the relaxed crystal in B3LYP. Its stresses are corrected for a coarse k-mesh by runs of r²SCAN. r²SCAN has next to no gap there, so that correction is rough. With unscreened exchange a metal's shear constants may be further off.", "Elastic constants in GPa (atoms relaxed under strains of about 2%): C₁₁ = 444, C₁₂ = 116, C₄₄ = 85.1.", "A polycrystal, by Hill's mean: bulk modulus 226 GPa, shear modulus 111 GPa, Young's modulus 286 GPa, Poisson's ratio 0.29.", "With 128 k-points on the coarse mesh in place of 125, the bulk and shear moduli are 224 and 108 GPa, and single strains' stiffnesses move by up to 3%.", "Held at the hybrid's lattice and not its own, and with its atoms relaxed, r²SCAN gives a bulk modulus of 212 GPa and a shear modulus of 105 GPa."], "on_the_method": {"caveats": ["With 128 k-points on the coarse mesh in place of 125, the bulk and shear moduli are 224 and 108 GPa, and single strains' stiffnesses move by up to 3%."]}}, "run_times": {"this_calculation": ["r²SCAN relaxation in a fixed cell for the elastic constants, 3 runs (8 atoms, 13×13×13 k-mesh): from 5 s (1 step) to 49 s (4 steps) on 16 vCPUs (AMD EPYC), summing to 1.7 min.", "B3LYP relaxation in a fixed cell for the elastic constants, 2 runs (8 atoms, 5×5×5 k-mesh, 3 steps): 92 s to 3.6 min each on 16 vCPUs.", "r²SCAN single point for the elastic constants, 4 runs (8 atoms): from 7 s (5×5×5 k-mesh) to 9 s (128 k-points) on 4 vCPUs (Intel Xeon), summing to 32 s.", "r²SCAN single point for the elastic constants, 2 runs (8 atoms, 13×13×13 k-mesh): 10 to 15 s each on 16 vCPUs (AMD EPYC).", "B3LYP single point for the elastic constants, 2 runs (8 atoms, 128 k-points): 34 to 99 s each on 16 vCPUs.", "Together these used 2.6 vCPU-hours."]}}